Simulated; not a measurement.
{"formula": "Na4MnTeO6", "space_group": "C2", "property": "Bader charges", "method": {"name": "r²SCAN+U (U = 1.7 eV on Mn), with Bader's analysis of the density", "program": "our DFT code", "known_error": "In our tests on over 100 crystals, our DFT code's and VASP's mean charges of an element differed by 0.01 e in the median, and by about 0.3 e at most, in perchlorates, where our DFT code's match a calculation with all the electrons."}, "notes": ["A Bader charge is not an oxidation state: in a salt it's usually smaller, and in an alloy it also counts how the atoms share the space.", "Our own script averages the atoms' charges, and gives any maximum of the density on a bond between two like atoms of a non-metal or metalloid to those atoms.", "The values leave out spin–orbit coupling.", "The remaining notes are on the crystal's structure and ground state.", "In our tests on oxides of divalent Mn or Ni, the gap in r²SCAN with a U was mostly too narrow, by up to 1.8 eV.", "r²SCAN+U can choose the wrong magnetic order, or give one to a crystal that really has none."], "structure": {"cell": {"a": 5.565, "b": 9.571, "c": 5.675, "beta": 109.84}, "sites": [["Na", "2a", 0, 0, 0], ["Na", "2a", 0, 0.3207, 0], ["Na", "2a", 0, 0.6647, 0], ["Na", "2b", 0, 0.1614, 0.5], ["Mn", "2b", 0, 0.829, 0.5], ["Te", "2b", 0, 0.4943, 0.5], ["O", "4c", 0.2036, 0.6444, 0.711], ["O", "4c", 0.2184, 0.4867, 0.2954], ["O", "4c", 0.2274, 0.3534, 0.7123]], "relaxed_in": "r²SCAN+U (U = 1.7 eV on Mn)", "starting_structure": "a calculated one from the Open Quantum Materials Database"}, "values": {"mean_charges_e": {"Na": 0.87, "Mn": 1.5, "Te": 3.31, "O": -1.38}, "mean_basin_volumes_Å3": {"Na": 7.9, "Mn": 10.5, "Te": 8.8, "O": 15.2}}, "ground_state": {"method": "r²SCAN+U", "program": "our DFT code", "energy_above_hull_meV_per_atom": 9, "magnetic_order": "antiferromagnetic"}, "run_times": {"this_property": ["Our DFT code, r²SCAN+U single point with Bader charges (24 atoms, 147 k-points, spin-polarised): 85 s on 16 vCPUs (Intel Xeon)."]}}